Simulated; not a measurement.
{"formula": "RbCr3Se3", "space_group": "P6_3/m", "property": "electric field gradients and quadrupole couplings", "method": {"name": "r²SCAN", "program": "dft", "known_error": "In our tests on 74 crystals, none a known magnet or with a U, 83 quadrupole couplings lay typically 10% from the measured ones, but small ones can be far off, and in four salts with nearly degenerate d orbitals Fe's Mössbauer splittings were mostly 1.6 to 3 times too large."}, "notes": ["The gradients are for atoms at rest. Vzz is the tensor's principal value of largest size. A coupling is the size of eQVzz/h, for the isotope's tabulated quadrupole moment Q (Stone, IAEA, INDC(NDS)-0833, 2021).", "The gradients are those of the magnetic state, whose order, uneven filling of the orbitals or slight distortion can give a site a gradient or an asymmetry that the structure's symmetry forbids. Where it makes a site's atoms differ, the largest is given. An NQR line leaves out the hyperfine field of that order, which would split it.", "The remaining notes are on the crystal's structure and ground state.", "r²SCAN can choose the wrong magnetic order, or give one to a crystal that really has none."], "caution": "Some of these results are doubtful; see the notes after them.", "structure": {"cell": {"a": 9.325, "c": 4.532}, "sites": [["Rb", "2c", "1/3", "2/3", 0.25], ["Cr", "6h", 0.033, 0.2005, 0.25], ["Se", "6h", 0.338, 0.2817, 0.25]], "relaxed_in": "r²SCAN", "starting_structure": "a guess, made by putting other elements into another crystal's structure, and relaxing or resizing it with learned potentials"}, "values": {"sites": {"Rb": {"Vzz_1e21_V_per_m2": 2.29, "asymmetry": 0.0, "Vzz_axis": "along c", "isotope": "87Rb", "quadrupole_coupling_size_MHz": 7.38, "highest_NQR_line_MHz": 3.69}, "Cr": {"Vzz_1e21_V_per_m2": 2.78, "asymmetry": 0.84, "isotope": "53Cr", "quadrupole_coupling_size_MHz": 10.1, "highest_NQR_line_MHz": 5.6}, "Se": {"Vzz_1e21_V_per_m2": -6.25, "asymmetry": 0.38}}}, "ground_state": {"method": "r²SCAN", "program": "dft", "energy_above_hull_meV_per_atom": 0, "magnetic_order": "antiferromagnetic"}, "notes_on_the_results": {"notes": ["Where the asymmetry is near 1, Vzz's sign and axis say little.", "The remaining notes are on the crystal's structure and ground state.", "Without a U, the gap in r²SCAN of a compound with moments on an open d shell can be several times too narrow."]}, "run_times": {"this_property": ["r²SCAN single point with electric field gradients (14 atoms, 128 k-points, spin-polarised): 2.5 min on 4 vCPUs (Intel Xeon)."]}}